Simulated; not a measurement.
{"formula": "NiAu5Ga4", "space_group": "C2/m", "property": "electric field gradients and quadrupole couplings", "method": {"name": "r²SCAN", "program": "our DFT code", "known_error": "These runs use's own PAW data, which differ from the ground state's."}, "notes": ["The gradients are for atoms at rest. Vzz is the tensor's principal value of largest size. A coupling is the size of eQVzz/h, for the isotope's tabulated quadrupole moment Q (Stone, IAEA, INDC(NDS)-0833, 2021). A site's number counts its element's sites in the structure's order.", "Spin–orbit coupling is left out, which can move the gradients at and beside Au. In our tests it moved some heavy elements' by next to nothing, and Bi's in Bi₂Se₃ by over half."], "caution": "Some of these results are doubtful; see the notes after them.", "structure": {"cell": {"a": 18.398, "b": 3.538, "c": 5.45, "beta": 100.67}, "sites": [["Ni", "2a", 0, 0, 0], ["Au", "2c", 0, 0, 0.5], ["Au", "4i", 0.2924, 0, 0.8749], ["Au", "4i", 0.3221, 0, 0.3946], ["Ga", "4i", 0.1177, 0, 0.2764], ["Ga", "4i", 0.4313, 0, 0.155]], "relaxed_in": "r²SCAN", "starting_structure": "a calculated one from the Alexandria database"}, "values": {"sites": {"Ni": {"Vzz_1e21_V_per_m2": -1.42, "asymmetry": 0.95, "isotope": "61Ni", "quadrupole_coupling_size_MHz": 5.58, "highest_NQR_line_MHz": 3.18}, "Au1": {"Vzz_1e21_V_per_m2": -36.0, "asymmetry": 0.27, "Vzz_axis": "along c (towards a neighbouring Ni)", "isotope": "197Au", "quadrupole_coupling_size_MHz": 476, "highest_NQR_line_MHz": 241}, "Au2": {"Vzz_1e21_V_per_m2": -17.9, "asymmetry": 0.35, "Vzz_axis": "towards a neighbouring Au", "isotope": "197Au", "quadrupole_coupling_size_MHz": 236, "highest_NQR_line_MHz": 120}, "Au3": {"Vzz_1e21_V_per_m2": -25.1, "asymmetry": 0.18, "Vzz_axis": "towards a neighbouring Au", "isotope": "197Au", "quadrupole_coupling_size_MHz": 332, "highest_NQR_line_MHz": 167}, "Ga1": {"Vzz_1e21_V_per_m2": -7.1, "asymmetry": 0.12, "isotope": "69Ga", "quadrupole_coupling_size_MHz": 29.4, "highest_NQR_line_MHz": 14.7}, "Ga2": {"Vzz_1e21_V_per_m2": 5.31, "asymmetry": 0.64, "isotope": "69Ga", "quadrupole_coupling_size_MHz": 21.9, "highest_NQR_line_MHz": 11.7}}}, "ground_state": {"method": "r²SCAN", "program": "our DFT code", "energy_above_hull_meV_per_atom": 30, "magnetic_order": "none"}, "notes_on_the_results": {"notes": ["By Löwdin's projections in our DFT code, Au1's d orbitals hold 9.60 electrons, and dxy + dx²−y² − (dxz + dyz)/2 − dz² is +0.05, with z along the axis of Vzz; Au2's d orbitals hold 9.66 electrons, and dxy + dx²−y² − (dxz + dyz)/2 − dz² is +0.01, with z along the axis of Vzz; Au3's d orbitals hold 9.65 electrons, and dxy + dx²−y² − (dxz + dyz)/2 − dz² is +0.04, with z along the axis of Vzz. These counts move charge from anions to cations, so they compare only between sites with like neighbours, and to about 0.03 electron. A positive imbalance makes Vzz more positive, but uneven p orbitals, which aren't counted, often outweigh it.", "The gradient at Au1, Au2 and Au3 is less sure than the known error says. Those of linear gold(I) were 11 to 38% too small, and those of square-planar gold(III) up to 1.9 mm/s off, most of all where the measured one is near zero.", "The gradient at Ni is less sure than the known error says. In our repeats of gradients over 0.3 × 10²¹ V/m² that passed our other checks, our DFT code's and VASP's sizes differed by over a quarter at 17 of 48 sites of Ni, against 4% of the sites of most other elements.", "At Ni, Ga1 and Ga2, a coarser mesh of k-points may change the gradient by up to a quarter, or by 0.04 × 10²¹ V/m² where it is small.", "Where the asymmetry is near 1, Vzz's sign and axis say little."]}, "run_times": {"this_property": ["Our DFT code, r²SCAN single point with electric field gradients (10 atoms, 2,496 k-points): 53 s on 16 vCPUs (Intel Xeon).", "Our DFT code, r²SCAN single point with electric field gradients on a coarser k-mesh as a check (10 atoms, 1,080 k-points): 53 s on 4 vCPUs (Intel Xeon).", "Our DFT code, r²SCAN single point (10 atoms, 560 k-points): 24 s on 16 vCPUs (AMD EPYC).", "Together these used 24 vCPU-minutes."]}}